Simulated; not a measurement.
{"formula": "As2Se2S", "space_group": "R3m", "property": "surface energy and band edges", "of": {"face": "(0 0 0 1)", "terminations": ["S, with As at 1.31 Å beneath it as cut", "Se, with As at 1.48 Å beneath it as cut"]}, "method": {"name": "r²SCAN+rVV10 on a slab", "program": "dft"}, "notes": ["The cut breaks no bond between nearest neighbours.", "The slab's two sides differ, so its energy and stress are their means, and any pair of numbers is in the order of the terminations.", "The slab is bare and stoichiometric. A learned potential (PET-OMat) chose its cut."], "caution": "Some of these results are doubtful; see the notes after them.", "values": {"mean_surface_energy_J_per_m2": null, "ionisation_energy_eV": null, "electron_affinity_eV": null}, "structure": {"cell": {"a": 3.719, "c": 27.732}, "sites": [["As", "3a", 0, 0, 0], ["As", "3a", 0, 0, 0.2053], ["Se", "3a", 0, 0, 0.3865], ["Se", "3a", 0, 0, 0.602], ["S", "3a", 0, 0, 0.8248]], "relaxed_in": "r²SCAN+rVV10", "starting_structure": "a calculated one from the Open Quantum Materials Database", "slab": {"atoms": 15, "thickness_A": 27.7, "surface_cell": {"a": 3.72, "b": 3.72, "gamma": 120.0}}}, "ground_state": {"method": "r²SCAN+rVV10", "program": "dft", "energy_above_hull_meV_per_atom": 79, "magnetic_order": "none"}, "notes_on_the_results": {"notes": ["As cut, the slab seems to have an electric field inside, from a polar cut or from charge that passes between its sides, and it wasn't relaxed. Another termination of this face needn't have one. Such a field tilts a slab's levels, and makes its energy depend on its thickness. So its figures are unreliable, and none is given as a value.", "The remaining notes are on the crystal's structure and ground state.", "Another structure of this formula, one from our own calculations in space group P1, lies 77 meV per atom below the crystal.", "At its size, the gap in r²SCAN+rVV10 is typically 20 to 40% too narrow, by our tests, and can be under half the real one."], "on_the_method": {"known_error": "None applies, since it gives no value."}}, "run_times": {"this_property": ["The learned potential PET-OMat, first guess at the structure, which DFT may not use (5 atoms): 9 s on 4 vCPUs (Intel Xeon).", "The learned potential PET-OMat, screening and relaxations of candidate slabs (at most 128 atoms, 13 faces): 3.4 min on 16 vCPUs (AMD EPYC).", "r²SCAN+rVV10 single point, 2 runs: 11 s (5 atoms, 256 k-points) and 19 s (15 atoms, 64 k-points, cell with vacuum) on 4 vCPUs (AMD EPYC).", "r²SCAN+rVV10 single point with band energies, 2 runs (5 atoms, bands at 1 k-point): 4 s (147 k-points) and 7 s (200 k-points) on 4 vCPUs.", "HSE06 single point with band energies (5 atoms, 147 k-points, bands at 5 k-points): 31 s on 16 vCPUs (AMD EPYC).", "Together these used 66 vCPU-minutes."]}}